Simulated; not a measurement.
{"formula": "TlCrCl3", "space_group": "Pnma", "property": "effective masses", "method": {"name": "r²SCAN+U+rVV10 without spin–orbit coupling or phonons, as the bare bands' conductivity masses, averaged over each edge's carriers at 300 K", "program": "The DFT code and BoltzTraP2 26.3.1"}, "notes": ["A carrier's mass is the harmonic mean over directions.", "The distance to the next band is the least at one k-point, among the states within 0.1 eV of the edge.", "Spin–orbit coupling on its heavy atoms can change the masses markedly.", "Spin–orbit coupling splits a degenerate valence top, and can make the holes' density-of-states mass lighter.", "The moments are held in their order, which a real crystal may have lost at 300 K. Another order, even of nearly the same energy, can halve or double a heavy mass.", "Values are capped at 50 mₑ. A heavier mass is only rough, and the interpolation's noise can make it far too light.", "These masses can depend strongly on the U, and with the same U two codes differed by a quarter in one of our tests. Real carriers in such a crystal may hop as small polarons, which are left out.", "Coordinates of k are in the reciprocal axes of the conventional cell.", "The remaining notes are on the crystal's structure and ground state.", "In our tests on five chlorides and bromides, the gap in r²SCAN with a U was up to 1.5 eV too narrow.", "r²SCAN+U+rVV10 can choose the wrong magnetic order, or give one to a crystal that really has none."], "caution": "Some of these results are doubtful; see the notes after them.", "values": {"electron_mass_mₑ": 1.6, "electron_masses_by_direction_mₑ": {"along c": 1.2, "along b": 1.8, "along a": 1.9}, "electron_density_of_states_mass_mₑ": 1.5, "effective_density_of_conduction_states_at_300_K_per_cm3": 4.6e+19, "conduction_bottom_at": "zone-boundary point k = (0, 0, 0.5)", "distance_to_the_next_conduction_band_of_its_spin_eV": 0.11, "hole_mass_mₑ": 4.8, "hole_masses_by_direction_mₑ": {"along b": 1.6, "along a": "over 50", "along c": "over 50"}, "hole_density_of_states_mass_mₑ": 9.0, "effective_density_of_valence_states_at_300_K_per_cm3": 6.7e+20, "valence_top_at": "zone-boundary point k = (0.5, 0, 0.5)", "distance_to_the_next_valence_band_of_its_spin_eV": 0.0}, "structure": {"cell": {"a": 8.75, "b": 3.901, "c": 14.256}, "sites": [["Tl", "4c", 0.0604, 0.25, 0.1708], ["Cr", "4c", 0.3413, 0.25, 0.9494], ["Cl", "4c", 0.2282, 0.25, 0.7994], ["Cl", "4c", 0.3247, 0.25, 0.5035], ["Cl", "4c", 0.468, 0.25, 0.0991]], "relaxed_in": "r²SCAN+U+rVV10 (U = 1 eV on Cr)", "starting_structure": "a guess, made by putting other elements into another crystal's structure, and relaxing or resizing it with learned potentials"}, "ground_state": {"method": "r²SCAN+U+rVV10", "program": "dft", "energy_above_hull_meV_per_atom": 12, "magnetic_order": "antiferromagnetic"}, "notes_on_the_results": {"notes": ["Holes, whose edge lies at the zone-boundary point k = (0.5, 0, 0.5): 1.63 mₑ along b, 100 along a and 1900 along c, with a harmonic mean of 4.81. Their density-of-states mass, with all bands and valleys, is 8.95 mₑ. Two bands of one spin meet at the edge, to within 5 meV.", "The gap of these bands, 1.17 eV, is well under HSE06's, 2.67, but HSE06 can overstate the gaps of such compounds, so either may be the nearer.", "The remaining notes are on the crystal's structure and ground state.", "The crystal lies 12 meV per atom above another structure of this formula, one from our own calculations in space group P2_1/c."], "on_the_method": {"known_error": "We have no test on magnets or on bands as narrow as its holes', whose masses depend strongly on the functional and the U, and whose real carriers often hop as small polarons."}}, "run_times": {"this_property": ["r²SCAN+U+rVV10 single point with band energies, 7 runs (20 atoms, 84 k-points, spin-polarised): from 31 s (bands at 1 k-point) to 3.8 min (bands at 320 k-points) on 16 vCPUs (Intel Xeon), summing to 12 min.", "BoltzTraP2, band interpolation and Boltzmann transport (20 atoms, 8 bands, 454 irreducible k-points): 16 s on 4 vCPUs (AMD EPYC).", "Together these used 3.3 vCPU-hours."]}}